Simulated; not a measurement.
{"formula": "BiTaO4", "space_group": "Pnna", "property": "electric field gradients and quadrupole couplings", "method": {"name": "r²SCAN", "program": "dft", "known_error": "In our tests on 74 crystals, 83 quadrupole couplings of various elements lay typically 10% from the measured ones, and within 25% four times in five, though small ones can be far off."}, "notes": ["The gradients are for atoms at rest. Vzz is the tensor's principal value of largest size. A coupling is the size of eQVzz/h, for the isotope's tabulated quadrupole moment Q (Stone, IAEA, INDC(NDS)-0833, 2021, and for Bi arXiv:2503.19488). A site's number counts its element's sites in the structure's order. The gradients are calculated with harder PAW data than usual, which can change the gradients at elements other than Bi by about a tenth.", "Spin–orbit coupling is left out, which can move the gradients at and beside Bi and Ta. In our tests it moved some heavy elements' by next to nothing, and Bi's in Bi₂Se₃ by over half.", "The remaining notes are on the crystal's structure and ground state.", "With spin–orbit coupling a gap in r²SCAN is usually too narrow, so it needn't be nearer the real one than the gap without."], "caution": "Some of these results are doubtful; see the notes after them.", "values": {"sites": {"Bi": {"Vzz_1e21_V_per_m2": -49.4, "asymmetry": 0.3, "Vzz_axis": "along c", "isotope": "209Bi", "quadrupole_coupling_size_MHz": 504, "highest_NQR_line_MHz": 83.4}, "Ta": {"Vzz_1e21_V_per_m2": -5.56, "asymmetry": 0.79, "isotope": "181Ta", "quadrupole_coupling_size_MHz": 426, "highest_NQR_line_MHz": 85.2}, "O1": {"Vzz_1e21_V_per_m2": 5.51, "asymmetry": 0.96, "isotope": "17O", "quadrupole_coupling_size_MHz": 3.41, "highest_NQR_line_MHz": 0.909}, "O2": {"Vzz_1e21_V_per_m2": -1.41, "asymmetry": 0.9, "isotope": "17O", "quadrupole_coupling_size_MHz": 0.875, "highest_NQR_line_MHz": 0.235}}}, "structure": {"cell": {"a": 5.66, "b": 11.8, "c": 4.984}, "sites": [["Bi", "4c", 0.25, 0, 0.2209], ["Ta", "4d", 0.6363, 0.25, 0.25], ["O", "8e", 0.0848, 0.0977, 0.9123], ["O", "8e", 0.1435, 0.6959, 0.0059]], "relaxed_in": "r²SCAN", "starting_structure": "a measured one from the Crystallography Open Database"}, "ground_state": {"method": "r²SCAN", "program": "dft", "energy_above_hull_meV_per_atom": 0, "magnetic_order": "none"}, "notes_on_the_results": {"notes": ["By Löwdin's projections, Bi's p orbital along the axis of Vzz holds 0.65 electrons, and the two across it 0.49 each on average. These counts move charge from anions to cations, so they compare only between sites with like neighbours, and to about 0.03 electron. So small an imbalance says little about the gradient.", "Where the asymmetry is near 1, Vzz's sign and axis say little.", "The remaining notes are on the crystal's structure and ground state.", "Without spin–orbit coupling, a wide gap in r²SCAN of an oxide of Bi is typically within about 10% of the measured edge of absorption."]}, "run_times": {"this_property": ["r²SCAN single point with electric field gradients (24 atoms, 120 k-points, 800 eV cutoff): 25 s on 16 vCPUs (AMD EPYC).", "r²SCAN single point (24 atoms, 120 k-points): 10 s on 16 vCPUs (AMD EPYC).", "Together these used 9.3 vCPU-minutes."]}}